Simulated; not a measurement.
{"series": "The ions of B(NMe2)X2, in the gas", "what_changes": "the ligand X", "about": "These values are gathered from the members' own records, and the series may have further members that aren't given here. A pair of members is compared in the methods that have both. The methods disagree on it if two put it in opposite orders, each by more than any stated margin, and it's otherwise too close to tell if one is within that margin. Signs are counted likewise. A percentage is null where the mean size is within the margin. Agreement between methods doesn't show that they're right.", "quantities": [{"quantity": "the vertical ionisation energy, in eV", "methods_and_checks": ["Single points in PySCF, in a triple-zeta basis with diffuse functions (quadruple zeta for CCSD(T)), on ωB97X-D3(BJ) structures, with a shared spin–orbit shift and, unless the value is vertical, zero-point energy. A member may never have been made. The check that follows covers only the members that are marked as within it. On 58 measured vertical ionisation energies of main-group molecules (all closed-shell, and mostly halides, hydrides and organics), ωB97M-V is off by a mean of 0.14 eV (1.3%), which passes the limit of 3% that was set beforehand, as do its trends."], "members": [{"member": "BH2(NMe2) (X = H)", "note": "It's within the check.", "ωB97M-V": 9.62, "PBE0-D3(BJ)": 9.5, "r²SCAN-D4": 9.42, "B2GP-PLYP-D3(BJ)": 9.63, "CCSD(T)": 9.75}, {"member": "BMe2(NMe2) (X = Me)", "note": "It's within the check.", "ωB97M-V": 8.98, "PBE0-D3(BJ)": 8.82, "r²SCAN-D4": 8.71, "B2GP-PLYP-D3(BJ)": 9.0, "CCSD(T)": 9.13}, {"member": "BCl2(NMe2) (X = Cl)", "note": "It's within the check.", "ωB97M-V": 9.58, "PBE0-D3(BJ)": 9.4, "r²SCAN-D4": 9.24, "B2GP-PLYP-D3(BJ)": 9.61, "CCSD(T)": 9.73}], "agreement": {"margin": 0.05, "all methods": {"on_each_member's_sign": {"agree": 3, "disagree": 0}, "on_each_pair's_order": {"agree": 2, "disagree": 0, "too_close_to_tell": 1}}, "PBE0-D3(BJ) against ωB97M-V": {"on_each_member's_sign": {"agree": 3, "disagree": 0}, "on_each_pair's_order": {"agree": 2, "disagree": 0, "too_close_to_tell": 1}, "mean_difference": -0.153, "mean_absolute_difference_as_percent_of_the_mean_size": 1.6, "mean_absolute_difference_in_changes_between_members_as_percent_of_their_mean_size": 9.4}, "r²SCAN-D4 against ωB97M-V": {"on_each_member's_sign": {"agree": 3, "disagree": 0}, "on_each_pair's_order": {"agree": 2, "disagree": 0, "too_close_to_tell": 1}, "mean_difference": -0.27, "mean_absolute_difference_as_percent_of_the_mean_size": 2.9, "mean_absolute_difference_in_changes_between_members_as_percent_of_their_mean_size": 21.9}, "B2GP-PLYP-D3(BJ) against ωB97M-V": {"on_each_member's_sign": {"agree": 3, "disagree": 0}, "on_each_pair's_order": {"agree": 2, "disagree": 0, "too_close_to_tell": 1}, "mean_difference": 0.02, "mean_absolute_difference_as_percent_of_the_mean_size": 0.2, "mean_absolute_difference_in_changes_between_members_as_percent_of_their_mean_size": 3.1}, "CCSD(T) against ωB97M-V": {"on_each_member's_sign": {"agree": 3, "disagree": 0}, "on_each_pair's_order": {"agree": 2, "disagree": 0, "too_close_to_tell": 1}, "mean_difference": 0.143, "mean_absolute_difference_as_percent_of_the_mean_size": 1.5, "mean_absolute_difference_in_changes_between_members_as_percent_of_their_mean_size": 3.1}}}, {"quantity": "the adiabatic ionisation energy, in eV", "methods_and_checks": ["Single points in PySCF, in a triple-zeta basis with diffuse functions (quadruple zeta for CCSD(T)), on ωB97X-D3(BJ) structures, with a shared spin–orbit shift and, unless the value is vertical, zero-point energy. A member may never have been made. Each ion has the lowest form that any start reached. Other isomers weren't searched for, and may lie lower. The check that follows covers only the members that are marked as within it. On 34 measured adiabatic ionisation energies of main-group molecules (mostly small hydrides, halides and alkyls, and none of Ga, In, Sn or Zn), ωB97M-V is off by a mean of 0.16 eV (1.6%), which passes the limit of 3% that was set beforehand, as do its trends."], "members": [{"member": "BH2(NMe2) (X = H)", "ωB97M-V": 9.16, "PBE0-D3(BJ)": 9.03, "r²SCAN-D4": 8.93, "B2GP-PLYP-D3(BJ)": 9.16, "CCSD(T)": 9.28}, {"member": "BMe2(NMe2) (X = Me)", "ωB97M-V": 8.38, "PBE0-D3(BJ)": 8.21, "r²SCAN-D4": 8.07, "B2GP-PLYP-D3(BJ)": 8.37, "CCSD(T)": 8.51}, {"member": "BCl2(NMe2) (X = Cl)", "ωB97M-V": 9.1, "PBE0-D3(BJ)": 8.97, "r²SCAN-D4": 8.83, "B2GP-PLYP-D3(BJ)": 9.12, "CCSD(T)": 9.22}], "agreement": {"margin": 0.05, "all methods": {"on_each_member's_sign": {"agree": 3, "disagree": 0}, "on_each_pair's_order": {"agree": 2, "disagree": 0, "too_close_to_tell": 1}}, "PBE0-D3(BJ) against ωB97M-V": {"on_each_member's_sign": {"agree": 3, "disagree": 0}, "on_each_pair's_order": {"agree": 3, "disagree": 0}, "mean_difference": -0.143, "mean_absolute_difference_as_percent_of_the_mean_size": 1.6, "mean_absolute_difference_in_changes_between_members_as_percent_of_their_mean_size": 5.1}, "r²SCAN-D4 against ωB97M-V": {"on_each_member's_sign": {"agree": 3, "disagree": 0}, "on_each_pair's_order": {"agree": 3, "disagree": 0}, "mean_difference": -0.27, "mean_absolute_difference_as_percent_of_the_mean_size": 3.0, "mean_absolute_difference_in_changes_between_members_as_percent_of_their_mean_size": 10.3}, "B2GP-PLYP-D3(BJ) against ωB97M-V": {"on_each_member's_sign": {"agree": 3, "disagree": 0}, "on_each_pair's_order": {"agree": 2, "disagree": 0, "too_close_to_tell": 1}, "mean_difference": 0.00333, "mean_absolute_difference_as_percent_of_the_mean_size": 0.1, "mean_absolute_difference_in_changes_between_members_as_percent_of_their_mean_size": 3.8}, "CCSD(T) against ωB97M-V": {"on_each_member's_sign": {"agree": 3, "disagree": 0}, "on_each_pair's_order": {"agree": 3, "disagree": 0}, "mean_difference": 0.123, "mean_absolute_difference_as_percent_of_the_mean_size": 1.4, "mean_absolute_difference_in_changes_between_members_as_percent_of_their_mean_size": 1.3}}}, {"quantity": "the peak of the total cross section for ionisation by electrons, in Å²", "methods_and_checks": ["The binary-encounter-Bethe (BEB) model, on PySCF's Hartree–Fock orbitals with its threshold moved to DFT's ionisation energy, or on G₀W₀'s levels from ωB97X-D3(BJ). Both have core potentials beyond Ne. On 13 measured peak cross sections of main-group molecules (etchants, CO2 and halides of Si, Ga, Ge and Sn), BEB on Hartree–Fock's levels is off by a mean of 1.54 Å² (20.6%), and it misses the limits that were set beforehand (20% in values, 50% in their differences, and 85% of those with the right sign). On those 13, BEB on G₀W₀'s levels is off by 22.7%, and misses the limits too. On 7 more (alcohols, oxides of nitrogen and C2H2), which are too few to judge, the two are off by 12.5% and 20.6%, or 16.1% and 19.5% with a rough value for SiMe4."], "members": [{"member": "BH2(NMe2) (X = H)", "BEB on Hartree–Fock's levels": 10.0, "BEB on G₀W₀'s levels": 10.8}, {"member": "BMe2(NMe2) (X = Me)", "BEB on Hartree–Fock's levels": 15.4, "BEB on G₀W₀'s levels": 17.0}, {"member": "BCl2(NMe2) (X = Cl)", "BEB on Hartree–Fock's levels": 15.0, "BEB on G₀W₀'s levels": 16.6}], "agreement": {"BEB on G₀W₀'s levels against BEB on Hartree–Fock's levels": {"on_each_member's_sign": {"agree": 3, "disagree": 0}, "on_each_pair's_order": {"agree": 3, "disagree": 0}, "mean_difference": 1.33, "mean_absolute_difference_as_percent_of_the_mean_size": 9.9, "mean_absolute_difference_in_changes_between_members_as_percent_of_their_mean_size": 14.8}}}, {"quantity": "the mean static electronic polarisability, in Å³", "methods_and_checks": ["ωB97M-V without its VV10 term, in PySCF, with all electrons in x2c-TZVPPall and diffuse functions. The polarisability is the electronic part alone, from the dipole in small static fields. The check that follows covers only the members that are marked as within it. On 16 measured polarisabilities (of hydrides, halides, three metallocenes and OsO4), ωB97M-V is off by a mean of 0.31 Å³ (3.6%), which passes the limit of 6% that was set beforehand, as do its trends."], "members": [{"member": "BH2(NMe2) (X = H)", "ωB97M-V": 7.65}, {"member": "BMe2(NMe2) (X = Me)", "ωB97M-V": 11.3}, {"member": "BCl2(NMe2) (X = Cl)", "ωB97M-V": 11.4}]}]}